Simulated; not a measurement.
{"formula": "Mg4Pt2Cu", "space_group": "R-3m", "property": "Bader charges", "method": {"name": "r²SCAN, with Bader's analysis of the density", "program": "our DFT code", "known_error": "In our tests on over 100 crystals, our DFT code's and VASP's mean charges of an element differed by 0.01 e in the median, and by about 0.3 e at most, in perchlorates, where our DFT code's match a calculation with all the electrons."}, "notes": ["A Bader charge is not an oxidation state: in a salt it's usually smaller, and in an alloy it also counts how the atoms share the space.", "Our own script averages the atoms' charges, and gives any maximum of the density on a bond between two like atoms of a non-metal or metalloid to those atoms.", "Electrons between the atoms, as in an electride, count as an atom's unless the density has a maximum there.", "The values leave out spin–orbit coupling."], "structure": {"cell": {"a": 4.446, "c": 21.152}, "sites": [["Mg", "6c", 0, 0, 0.1292], ["Mg", "6c", 0, 0, 0.3829], ["Pt", "6c", 0, 0, 0.2562], ["Cu", "3a", 0, 0, 0]], "relaxed_in": "r²SCAN", "starting_structure": "a calculated one from the Alexandria database"}, "values": {"mean_charges_e": {"Mg": 1.56, "Pt": -2.84, "Cu": -0.58}, "mean_basin_volumes_Å3": {"Mg": 6.2, "Pt": 39.1, "Cu": 18.0}}, "ground_state": {"method": "r²SCAN", "program": "our DFT code", "energy_above_hull_meV_per_atom": 26, "magnetic_order": "none"}, "run_times": {"this_property": ["Our DFT code, r²SCAN single point with Bader charges (7 atoms, 864 k-points): 17 s on 4 vCPUs (AMD EPYC)."]}}